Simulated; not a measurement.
{"material": "amorphous HfO₂ on Ge", "family": "amorphous oxides melted in DFT on cubic channels", "design": {"channel": "Ge", "host": "Hf", "guest": null, "share": 0.4, "nitrogen": 0}, "what": "one periodic stack of amorphous HfO₂ and Ge(001), with two interfaces", "formula": "Hf41Ge88O98", "method": "A stack is periodic, with two abrupt interfaces on Ge(001), and has no native oxide, interlayer, hydrogen or fixed charge. The insulator has just enough extra anions to take the electrons of the faces' cut bonds. The insulator was first melted and quenched between the faces by the learned potential PET-MAD. It was melted again by Langevin dynamics in r²SCAN (420 eV, Γ point, steps of 3 fs, every mass set to 25 u), for 3.6 ps at 4500 K, and cooled over 8.1 ps. The channel was held as the potential had left it, and its outer three planes were freed below 1100 K. Then r²SCAN relaxed it for up to about eight steps at one k-point, with the channel's inner planes held, and lined up the two sides by the potentials at their atoms. The insulator's edges are medians over 6 cells of the glass alone, which PET-MAD quenched and r²SCAN relaxed. They are from PBE0 with 1/ε∞ of exact exchange, in one snapshot of PET-MAD's zero-point and 300 K vibrations. The channel's edges are HSE06's at r²SCAN's lattice, with the valence edge raised as spin–orbit coupling raises r²SCAN's. The code is our DFT code, but for the channel's lattice and spin–orbit shift and the glass's ε∞, which are VASP's.", "check_against_measurements": {"summary": "This method failed its check, on eight pairs whose measured values were already known, all by internal photoemission in one group. The insulator's conduction edge over the channel's valence edge was 0.46 eV off about its mean miss (root mean square), where 0.35 was asked. The same stacks gave about 0.6 without the DFT melt, and one value for every pair would give 0.22. The edge lay 0.4 eV too low on silicon, on average, with ZrO₂'s 0.9 eV too low, and 0.4 eV too high on Ge and GaAs. Barriers for holes weren't scored. The channel's gap, which the barrier for electrons subtracts, is unchecked, as are the density, the permittivity and the bonds.", "properties": {}}, "caveats": ["The channel's faces keep much of the shape that the potential gave them. In trials, about three quarters of silicon's bonds to the insulator outlasted the DFT melt, and a third of Ge's and GaAs's. A silica-rich glass may melt only in part, as half or more of a silica layer's bonds outlasted it too.", "A stack has a gap if r²SCAN gives it over 0.3 eV at its one k-point. The others are averaged in, and the mean is unsound if they are the majority.", "By our own rule, a cell is partly crystallised if its cations' strongest Bragg peak is over half a perfect crystal's. Glassy ones have 0.15 to 0.4 of it, and some lie between.", "The hybrid's gaps of these glasses can miss those of real films by about 2 eV either way. Silica's is 9.9 eV against a measured 8.9 (Afanas'ev and Stesmans, 2000)."], "against_photoemission": "In this design's mean, the insulator's conduction edge over the channel's valence edge is 0.55 eV above one group's measured value, and the barrier for holes is within 0.1 eV of what follows from that group's gap of the insulator. Without the DFT melt, the insulator's conduction edge over the channel's valence edge is 0.64 eV above one group's measured value, and the barrier for holes is within 0.1 eV of what follows from that group's gap of the insulator.", "this_stack": {"electron_barrier_ev": 2.179, "hole_barrier_ev": 3.436, "r2scan_gap_at_one_k_point_ev": 0.689}, "mean_of_all_stacks": {"electron_barrier_ev": 2.605, "hole_barrier_ev": 3.009, "percent_with_a_gap": 80.0}, "partly_crystallised": false, "strongest_bragg_peak_of_the_cations": 0.324, "mean_atom_of_the_channel_faces": {"bonds_to_insulator_anions": 2.188, "bonds_to_insulator_cations": 0.0, "bonds_along_the_face": 0.0, "share_with_under_four_bonds": 0.0}, "largest_force_left_ev_angstrom": 0.225, "without_the_dft_melt": {"electron_barrier_ev": 2.882, "hole_barrier_ev": 2.733}, "share_of_face_bonds_that_outlasted_the_dft_melt": 0.27, "share_of_insulator_bonds_that_outlasted_it": 0.12, "oxygen_oxygen_bonds": 0, "structure_from_learned_potential": {"lattice_angstrom": [[11.361, 0.0, 0.0], [0.0, 11.361, 0.0], [0.0, 0.0, 29.846]], "sites_fractional": [["Ge", 0.9972, 0.0041, 0.4675], ["Ge", 0.275, 0.2775, 0.4868], ["Ge", 0.0096, 0.5373, 0.4712], ["Ge", 0.2376, 0.7389, 0.4806], ["Ge", 0.5224, 0.0278, 0.4767], ["Ge", 0.7334, 0.231, 0.4646], ["Ge", 0.4996, 0.4776, 0.484], ["Ge", 0.779, 0.781, 0.4771], ["Ge", 0.1283, 0.3792, 0.435], ["Ge", 0.3751, 0.1355, 0.4325], ["Ge", 0.138, 0.8778, 0.4285], ["Ge", 0.382, 0.6213, 0.4361], ["Ge", 0.6181, 0.378, 0.4263], ["Ge", 0.8757, 0.1285, 0.4197], ["Ge", 0.6243, 0.878, 0.4314], ["Ge", 0.8753, 0.641, 0.4232], ["Ge", 0.0085, 0.2586, 0.3813], ["Ge", 0.2565, 0.0072, 0.3824], ["Ge", 0.0078, 0.76, 0.379], ["Ge", 0.2536, 0.5021, 0.3846], ["Ge", 0.4975, 0.2512, 0.3803], ["Ge", 0.7477, 0.9949, 0.3794], ["Ge", 0.5, 0.7481, 0.3847], ["Ge", 0.7493, 0.5032, 0.3814], ["Ge", 0.125, 0.125, 0.3331], ["Ge", 0.375, 0.375, 0.3331], ["Ge", 0.125, 0.625, 0.3331], ["Ge", 0.375, 0.875, 0.3331], ["Ge", 0.625, 0.125, 0.3331], ["Ge", 0.875, 0.375, 0.3331], ["Ge", 0.625, 0.625, 0.3331], ["Ge", 0.875, 0.875, 0.3331], ["Ge", 0.0, 0.0, 0.2855], ["Ge", 0.25, 0.25, 0.2855], ["Ge", 0.0, 0.5, 0.2855], ["Ge", 0.25, 0.75, 0.2855], ["Ge", 0.5, 0.0, 0.2855], ["Ge", 0.75, 0.25, 0.2855], ["Ge", 0.5, 0.5, 0.2855], ["Ge", 0.75, 0.75, 0.2855], ["Ge", 0.125, 0.375, 0.2379], ["Ge", 0.375, 0.125, 0.2379], ["Ge", 0.125, 0.875, 0.2379], ["Ge", 0.375, 0.625, 0.2379], ["Ge", 0.625, 0.375, 0.2379], ["Ge", 0.875, 0.125, 0.2379], ["Ge", 0.625, 0.875, 0.2379], ["Ge", 0.875, 0.625, 0.2379], ["Ge", 0.0, 0.25, 0.1903], ["Ge", 0.25, 0.0, 0.1903], ["Ge", 0.0, 0.75, 0.1903], ["Ge", 0.25, 0.5, 0.1903], ["Ge", 0.5, 0.25, 0.1903], ["Ge", 0.75, 0.0, 0.1903], ["Ge", 0.5, 0.75, 0.1903], ["Ge", 0.75, 0.5, 0.1903], ["Ge", 0.125, 0.125, 0.1427], ["Ge", 0.375, 0.375, 0.1427], ["Ge", 0.125, 0.625, 0.1427], ["Ge", 0.375, 0.875, 0.1427], ["Ge", 0.625, 0.125, 0.1427], ["Ge", 0.875, 0.375, 0.1427], ["Ge", 0.625, 0.625, 0.1427], ["Ge", 0.875, 0.875, 0.1427], ["Ge", 0.994, 0.9981, 0.0945], ["Ge", 0.2568, 0.2432, 0.0944], ["Ge", 0.0027, 0.4915, 0.0946], ["Ge", 0.2507, 0.7521, 0.0952], ["Ge", 0.5009, 0.9922, 0.0964], ["Ge", 0.7492, 0.253, 0.0919], ["Ge", 0.5021, 0.4954, 0.0933], ["Ge", 0.7592, 0.7413, 0.0939], ["Ge", 0.1271, 0.3622, 0.0479], ["Ge", 0.3708, 0.1036, 0.0474], ["Ge", 0.1105, 0.8627, 0.048], ["Ge", 0.3609, 0.6097, 0.0494], ["Ge", 0.6175, 0.3644, 0.04], ["Ge", 0.8676, 0.1182, 0.0454], ["Ge", 0.6172, 0.8573, 0.051], ["Ge", 0.8807, 0.6092, 0.0443], ["Ge", 0.0218, 0.2174, 0.0004], ["Ge", 0.2214, 0.9957, 0.0008], ["Ge", 0.0416, 0.6966, 0.9981], ["Ge", 0.2441, 0.4801, 0.9942], ["Ge", 0.5, 0.2071, 0.9958], ["Ge", 0.7144, 0.0022, 0.0058], ["Ge", 0.5098, 0.7147, 0.0031], ["Ge", 0.7337, 0.5113, 0.9922], ["Hf", 0.5467, 0.1057, 0.6728], ["O", 0.2301, 0.0161, 0.5925], ["O", 0.0628, 0.1077, 0.8762], ["O", 0.8173, 0.4253, 0.5893], ["O", 0.2451, 0.8943, 0.9574], ["O", 0.1831, 0.6905, 0.8802], ["O", 0.8914, 0.3003, 0.8541], ["O", 0.1427, 0.1222, 0.9765], ["Hf", 0.6523, 0.797, 0.6233], ["O", 0.7696, 0.2027, 0.6439], ["Hf", 0.2136, 0.5192, 0.8797], ["O", 0.0328, 0.508, 0.8767], ["O", 0.7706, 0.7659, 0.5364], ["O", 0.4018, 0.4519, 0.989], ["O", 0.7936, 0.0533, 0.572], ["Hf", 0.3021, 0.7747, 0.9144], ["O", 0.4873, 0.2384, 0.7156], ["O", 0.222, 0.1782, 0.7048], ["O", 0.605, 0.5205, 0.5224], ["O", 0.7429, 0.6924, 0.8967], ["O", 0.1107, 0.9929, 0.7361], ["O", 0.1426, 0.3362, 0.8533], ["O", 0.9462, 0.108, 0.79], ["Hf", 0.0509, 0.1588, 0.7369], ["O", 0.4051, 0.2368, 0.9498], ["Hf", 0.1471, 0.2383, 0.9112], ["O", 0.4534, 0.4885, 0.5926], ["O", 0.0173, 0.2882, 0.6853], ["O", 0.4917, 0.7861, 0.7584], ["O", 0.3892, 0.3754, 0.5098], ["Hf", 0.6783, 0.019, 0.9064], ["O", 0.4679, 0.8346, 0.6218], ["Hf", 0.7826, 0.233, 0.5702], ["O", 0.7636, 0.1729, 0.9007], ["O", 0.4517, 0.987, 0.7032], ["O", 0.3517, 0.9705, 0.7921], ["O", 0.6468, 0.9833, 0.6404], ["O", 0.4614, 0.9776, 0.5271], ["O", 0.5898, 0.5038, 0.8939], ["O", 0.8136, 0.5019, 0.8453], ["Hf", 0.8025, 0.0213, 0.7597], ["O", 0.5166, 0.5285, 0.7632], ["O", 0.6812, 0.6808, 0.8067], ["O", 0.6189, 0.6185, 0.9748], ["O", 0.9874, 0.0111, 0.6129], ["O", 0.5753, 0.2919, 0.9078], ["O", 0.6828, 0.1357, 0.7239], ["O", 0.0332, 0.0364, 0.5255], ["O", 0.0121, 0.5752, 0.7884], ["O", 0.7666, 0.9053, 0.7073], ["Hf", 0.2147, 0.0123, 0.84], ["Hf", 0.9885, 0.4145, 0.8177], ["O", 0.6103, 0.8512, 0.8761], ["O", 0.6495, 0.3554, 0.8237], ["O", 0.1995, 0.7126, 0.6346], ["Hf", 0.7315, 0.3604, 0.8844], ["O", 0.1131, 0.5201, 0.6954], ["O", 0.8859, 0.902, 0.4884], ["Hf", 0.774, 0.807, 0.842], ["O", 0.2581, 0.7784, 0.5369], ["O", 0.9325, 0.7261, 0.85], ["Hf", 0.1494, 0.6688, 0.5756], ["Hf", 0.3764, 0.6329, 0.7822], ["O", 0.3511, 0.3928, 0.6588], ["O", 0.9074, 0.5331, 0.5149], ["O", 0.2233, 0.5145, 0.5636], ["Hf", 0.1811, 0.6957, 0.7003], ["Hf", 0.1973, 0.3551, 0.693], ["O", 0.7779, 0.6175, 0.7352], ["O", 0.0105, 0.5551, 0.6034], ["O", 0.4721, 0.7711, 0.9477], ["O", 0.6222, 0.2942, 0.5723], ["Hf", 0.4892, 0.8854, 0.8232], ["Hf", 0.7616, 0.3322, 0.6904], ["O", 0.2109, 0.1437, 0.7922], ["Hf", 0.9455, 0.5528, 0.7252], ["O", 0.608, 0.7407, 0.683], ["O", 0.3215, 0.391, 0.7437], ["Hf", 0.7064, 0.5057, 0.7883], ["O", 0.6995, 0.6329, 0.6026], ["O", 0.4385, 0.2225, 0.8092], ["Hf", 0.8642, 0.6102, 0.5707], ["Hf", 0.273, 0.3179, 0.8027], ["O", 0.9676, 0.2469, 0.5847], ["Hf", 0.6204, 0.4618, 0.5892], ["O", 0.162, 0.3328, 0.6226], ["O", 0.4483, 0.116, 0.6181], ["O", 0.2693, 0.8609, 0.699], ["O", 0.7573, 0.9326, 0.9566], ["O", 0.3726, 0.5881, 0.911], ["O", 0.6506, 0.3699, 0.7414], ["Hf", 0.4786, 0.4137, 0.7075], ["Hf", 0.6911, 0.7739, 0.7438], ["O", 0.3608, 0.3597, 0.8708], ["Hf", 0.5666, 0.677, 0.8983], ["O", 0.2137, 0.7145, 0.771], ["O", 0.6215, 0.4094, 0.66], ["O", 0.3604, 0.6411, 0.7086], ["Hf", 0.6019, 0.2257, 0.7792], ["O", 0.9995, 0.2746, 0.9466], ["O", 0.0995, 0.8954, 0.8267], ["O", 0.868, 0.8466, 0.7823], ["O", 0.8206, 0.8497, 0.6187], ["O", 0.3399, 0.8971, 0.8705], ["O", 0.602, 0.0916, 0.9735], ["Hf", 0.0369, 0.7607, 0.7935], ["Hf", 0.8964, 0.1251, 0.8544], ["Hf", 0.4449, 0.1939, 0.8788], ["O", 0.5337, 0.0495, 0.865], ["O", 0.118, 0.6374, 0.4935], ["O", 0.9626, 0.7074, 0.9485], ["O", 0.1715, 0.619, 0.9767], ["O", 0.8707, 0.4591, 0.6728], ["O", 0.1022, 0.3328, 0.7679], ["Hf", 0.3139, 0.3891, 0.587], ["O", 0.8252, 0.2755, 0.5075], ["Hf", 0.9002, 0.6091, 0.8993], ["O", 0.8172, 0.9668, 0.8684], ["Hf", 0.4474, 0.4236, 0.9245], ["O", 0.6361, 0.1277, 0.4916], ["Hf", 0.9029, 0.912, 0.5614], ["Hf", 0.2775, 0.0227, 0.7331], ["Hf", 0.8248, 0.0203, 0.6504], ["O", 0.2188, 0.4067, 0.938], ["O", 0.4528, 0.7102, 0.8406], ["O", 0.8002, 0.4707, 0.9392], ["Hf", 0.9859, 0.3872, 0.625], ["Hf", 0.1001, 0.1242, 0.5787], ["O", 0.8638, 0.4132, 0.7622], ["O", 0.9049, 0.0858, 0.7063], ["O", 0.0133, 0.723, 0.7225], ["O", 0.9905, 0.7525, 0.5637], ["Hf", 0.4336, 0.8018, 0.692], ["O", 0.729, 0.1319, 0.808], ["O", 0.2816, 0.1308, 0.8879], ["O", 0.2274, 0.2393, 0.5422], ["O", 0.6579, 0.9113, 0.7916], ["Hf", 0.394, 0.9752, 0.5876], ["O", 0.2788, 0.5104, 0.8168]]}, "structure_after_r2scan_melt": {"lattice_angstrom": [[11.361, 0.0, 0.0], [0.0, 11.361, 0.0], [0.0, 0.0, 29.846]], "sites_fractional": [["Ge", 0.9821, 0.9954, 0.4702], ["Ge", 0.2778, 0.2894, 0.4827], ["Ge", 0.0306, 0.5197, 0.474], ["Ge", 0.2453, 0.7296, 0.4831], ["Ge", 0.5234, 0.0266, 0.4795], ["Ge", 0.7418, 0.2451, 0.469], ["Ge", 0.5138, 0.4862, 0.4893], ["Ge", 0.7935, 0.7739, 0.4839], ["Ge", 0.1412, 0.3779, 0.4278], ["Ge", 0.3736, 0.135, 0.4346], ["Ge", 0.1365, 0.8749, 0.4342], ["Ge", 0.3848, 0.6112, 0.4326], ["Ge", 0.624, 0.3868, 0.4267], ["Ge", 0.8717, 0.1263, 0.4225], ["Ge", 0.6336, 0.8752, 0.4357], ["Ge", 0.8832, 0.6336, 0.4307], ["Ge", 0.0056, 0.2562, 0.3804], ["Ge", 0.2524, 0.0044, 0.3839], ["Ge", 0.0087, 0.7542, 0.3812], ["Ge", 0.2535, 0.5067, 0.3798], ["Ge", 0.5009, 0.2521, 0.382], ["Ge", 0.745, 0.9949, 0.3799], ["Ge", 0.4999, 0.7504, 0.3857], ["Ge", 0.7573, 0.5073, 0.3817], ["Ge", 0.125, 0.125, 0.3331], ["Ge", 0.375, 0.375, 0.3331], ["Ge", 0.125, 0.625, 0.3331], ["Ge", 0.375, 0.875, 0.3331], ["Ge", 0.625, 0.125, 0.3331], ["Ge", 0.875, 0.375, 0.3331], ["Ge", 0.625, 0.625, 0.3331], ["Ge", 0.875, 0.875, 0.3331], ["Ge", 0.0, 0.0, 0.2855], ["Ge", 0.25, 0.25, 0.2855], ["Ge", 0.0, 0.5, 0.2855], ["Ge", 0.25, 0.75, 0.2855], ["Ge", 0.5, 0.0, 0.2855], ["Ge", 0.75, 0.25, 0.2855], ["Ge", 0.5, 0.5, 0.2855], ["Ge", 0.75, 0.75, 0.2855], ["Ge", 0.125, 0.375, 0.2379], ["Ge", 0.375, 0.125, 0.2379], ["Ge", 0.125, 0.875, 0.2379], ["Ge", 0.375, 0.625, 0.2379], ["Ge", 0.625, 0.375, 0.2379], ["Ge", 0.875, 0.125, 0.2379], ["Ge", 0.625, 0.875, 0.2379], ["Ge", 0.875, 0.625, 0.2379], ["Ge", 0.0, 0.25, 0.1903], ["Ge", 0.25, 0.0, 0.1903], ["Ge", 0.0, 0.75, 0.1903], ["Ge", 0.25, 0.5, 0.1903], ["Ge", 0.5, 0.25, 0.1903], ["Ge", 0.75, 0.0, 0.1903], ["Ge", 0.5, 0.75, 0.1903], ["Ge", 0.75, 0.5, 0.1903], ["Ge", 0.125, 0.125, 0.1427], ["Ge", 0.375, 0.375, 0.1427], ["Ge", 0.125, 0.625, 0.1427], ["Ge", 0.375, 0.875, 0.1427], ["Ge", 0.625, 0.125, 0.1427], ["Ge", 0.875, 0.375, 0.1427], ["Ge", 0.625, 0.625, 0.1427], ["Ge", 0.875, 0.875, 0.1427], ["Ge", 0.0013, 0.9938, 0.0927], ["Ge", 0.2523, 0.2516, 0.0929], ["Ge", 0.9955, 0.5029, 0.0925], ["Ge", 0.2472, 0.7458, 0.0941], ["Ge", 0.4967, 0.0043, 0.0965], ["Ge", 0.754, 0.2486, 0.0907], ["Ge", 0.4996, 0.4963, 0.0955], ["Ge", 0.7538, 0.75, 0.0936], ["Ge", 0.1229, 0.3768, 0.0433], ["Ge", 0.3897, 0.1287, 0.045], ["Ge", 0.127, 0.8597, 0.0427], ["Ge", 0.3676, 0.6156, 0.0491], ["Ge", 0.6326, 0.3874, 0.0449], ["Ge", 0.873, 0.1134, 0.042], ["Ge", 0.6136, 0.8729, 0.052], ["Ge", 0.8709, 0.6269, 0.0403], ["Ge", 0.0317, 0.2181, 0.999], ["Ge", 0.241, 0.0171, 0.0064], ["Ge", 0.0223, 0.7208, 0.9912], ["Ge", 0.251, 0.4968, 0.992], ["Ge", 0.496, 0.2771, 0.9986], ["Ge", 0.7175, 0.0109, 0.0026], ["Ge", 0.4993, 0.7332, 0.0063], ["Ge", 0.7218, 0.5296, 0.9871], ["Hf", 0.2817, 0.9171, 0.5845], ["O", 0.7092, 0.7035, 0.7474], ["O", 0.948, 0.7882, 0.943], ["O", 0.3448, 0.419, 0.6814], ["O", 0.2529, 0.0231, 0.9465], ["O", 0.1759, 0.9998, 0.7578], ["O", 0.0101, 0.5178, 0.8954], ["O", 0.5333, 0.2845, 0.938], ["Hf", 0.4124, 0.6502, 0.5759], ["O", 0.7862, 0.1778, 0.6877], ["Hf", 0.1711, 0.1359, 0.8947], ["O", 0.771, 0.4095, 0.9472], ["O", 0.4993, 0.6246, 0.5195], ["O", 0.5101, 0.5178, 0.8816], ["O", 0.3043, 0.7892, 0.5355], ["Hf", 0.4968, 0.6849, 0.8504], ["O", 0.0432, 0.0113, 0.884], ["O", 0.0334, 0.1046, 0.7069], ["O", 0.2693, 0.0663, 0.5538], ["O", 0.1238, 0.61, 0.9711], ["O", 0.1279, 0.3742, 0.6049], ["O", 0.3451, 0.716, 0.8771], ["O", 0.5769, 0.4628, 0.6935], ["Hf", 0.0153, 0.9327, 0.7368], ["O", 0.3719, 0.1438, 0.728], ["Hf", 0.0214, 0.8354, 0.8822], ["O", 0.3385, 0.0462, 0.6376], ["O", 0.6868, 0.7591, 0.6441], ["O", 0.6296, 0.9658, 0.7037], ["O", 0.399, 0.3767, 0.4991], ["Hf", 0.8395, 0.5069, 0.8897], ["O", 0.3562, 0.7769, 0.6282], ["Hf", 0.9971, 0.2627, 0.5466], ["O", 0.4793, 0.9399, 0.8927], ["O", 0.1745, 0.579, 0.6402], ["O", 0.0666, 0.2157, 0.8466], ["O", 0.7866, 0.4691, 0.7177], ["O", 0.9028, 0.8832, 0.5027], ["O", 0.4662, 0.0534, 0.8113], ["O", 0.1614, 0.787, 0.9196], ["Hf", 0.5947, 0.9695, 0.8466], ["O", 0.2881, 0.6069, 0.7321], ["O", 0.413, 0.9054, 0.7194], ["O", 0.5898, 0.6226, 0.9803], ["O", 0.8282, 0.2752, 0.7642], ["O", 0.8812, 0.7131, 0.8617], ["O", 0.7258, 0.9041, 0.9595], ["O", 0.9984, 0.0882, 0.5188], ["O", 0.9918, 0.358, 0.684], ["O", 0.4103, 0.811, 0.9681], ["Hf", 0.3296, 0.8719, 0.9144], ["Hf", 0.8982, 0.0912, 0.8595], ["O", 0.6951, 0.1119, 0.8642], ["O", 0.5416, 0.2373, 0.6771], ["O", 0.988, 0.6361, 0.5992], ["Hf", 0.4526, 0.2213, 0.7856], ["O", 0.2576, 0.9754, 0.858], ["O", 0.9859, 0.7682, 0.7672], ["Hf", 0.7704, 0.7937, 0.9144], ["O", 0.634, 0.1438, 0.4965], ["O", 0.3704, 0.3687, 0.9792], ["Hf", 0.0366, 0.6698, 0.6686], ["Hf", 0.3151, 0.9509, 0.7961], ["O", 0.7341, 0.5643, 0.8322], ["O", 0.7754, 0.0317, 0.5709], ["O", 0.742, 0.5207, 0.6161], ["Hf", 0.9489, 0.1991, 0.656], ["Hf", 0.9385, 0.4051, 0.7467], ["O", 0.4974, 0.6861, 0.71], ["O", 0.8279, 0.2824, 0.518], ["O", 0.2693, 0.2915, 0.8823], ["O", 0.6402, 0.4419, 0.5226], ["Hf", 0.7695, 0.0641, 0.7482], ["Hf", 0.3275, 0.7599, 0.698], ["O", 0.4827, 0.8283, 0.8045], ["Hf", 0.1631, 0.6072, 0.8955], ["O", 0.1072, 0.719, 0.8423], ["O", 0.2514, 0.7901, 0.7742], ["Hf", 0.5779, 0.8311, 0.7462], ["O", 0.5932, 0.0199, 0.626], ["O", 0.3813, 0.2846, 0.5976], ["Hf", 0.7403, 0.3866, 0.5714], ["Hf", 0.19, 0.1692, 0.7325], ["O", 0.1143, 0.8996, 0.59], ["Hf", 0.4779, 0.3759, 0.6376], ["O", 0.2846, 0.5522, 0.5611], ["O", 0.1956, 0.2379, 0.6682], ["O", 0.5045, 0.9931, 0.537], ["O", 0.7751, 0.621, 0.9335], ["O", 0.9531, 0.5399, 0.7926], ["O", 0.4965, 0.5345, 0.6115], ["Hf", 0.4312, 0.4993, 0.7383], ["Hf", 0.1433, 0.6496, 0.78], ["O", 0.2712, 0.1784, 0.8005], ["Hf", 0.8455, 0.6736, 0.7968], ["O", 0.5005, 0.5768, 0.7966], ["O", 0.6211, 0.1669, 0.7571], ["O", 0.8857, 0.2969, 0.5993], ["Hf", 0.6232, 0.1021, 0.5686], ["O", 0.8491, 0.9336, 0.7091], ["O", 0.3419, 0.3768, 0.7748], ["O", 0.1771, 0.2706, 0.5302], ["O", 0.1251, 0.8073, 0.6944], ["O", 0.8662, 0.6597, 0.6739], ["O", 0.6645, 0.1406, 0.9751], ["Hf", 0.1954, 0.3335, 0.8194], ["Hf", 0.6792, 0.3106, 0.7185], ["Hf", 0.7107, 0.2371, 0.917], ["O", 0.5633, 0.3706, 0.7675], ["O", 0.1234, 0.6294, 0.5029], ["O", 0.0912, 0.2124, 0.945], ["O", 0.1949, 0.5164, 0.8279], ["O", 0.9145, 0.0285, 0.7875], ["O", 0.8714, 0.8437, 0.6061], ["Hf", 0.1647, 0.4186, 0.6722], ["O", 0.0025, 0.4466, 0.5284], ["Hf", 0.6013, 0.4353, 0.8299], ["O", 0.4924, 0.3034, 0.8477], ["Hf", 0.4072, 0.3812, 0.9077], ["O", 0.9026, 0.0362, 0.637], ["Hf", 0.8143, 0.6804, 0.5988], ["Hf", 0.2406, 0.1927, 0.5984], ["Hf", 0.752, 0.9367, 0.6469], ["O", 0.8489, 0.9252, 0.8755], ["O", 0.7349, 0.3635, 0.8657], ["O", 0.6374, 0.7866, 0.8687], ["Hf", 0.6926, 0.6077, 0.6871], ["Hf", 0.9592, 0.9821, 0.5771], ["O", 0.1068, 0.3197, 0.7583], ["O", 0.2823, 0.5064, 0.929], ["O", 0.6258, 0.2761, 0.594], ["O", 0.7695, 0.6983, 0.5351], ["Hf", 0.4779, 0.0641, 0.68], ["O", 0.8725, 0.1826, 0.9148], ["O", 0.1287, 0.1143, 0.0237], ["O", 0.0528, 0.1512, 0.598], ["O", 0.6893, 0.9322, 0.7864], ["Hf", 0.1196, 0.5317, 0.5742], ["O", 0.0744, 0.5472, 0.7179]]}, "structure_after_r2scan": {"lattice_angstrom": [[11.361, 0.0, 0.0], [0.0, 11.361, 0.0], [0.0, 0.0, 29.846]], "sites_fractional": [["Ge", 0.9741, 0.9923, 0.47], ["Ge", 0.2695, 0.2849, 0.4837], ["Ge", 0.0229, 0.5168, 0.4747], ["Ge", 0.2331, 0.7238, 0.4855], ["Ge", 0.5208, 0.0289, 0.4756], ["Ge", 0.7353, 0.2425, 0.4681], ["Ge", 0.5015, 0.4827, 0.4912], ["Ge", 0.7864, 0.7699, 0.4837], ["Ge", 0.1361, 0.38, 0.4285], ["Ge", 0.3691, 0.134, 0.4335], ["Ge", 0.1319, 0.8751, 0.4352], ["Ge", 0.3791, 0.6123, 0.4362], ["Ge", 0.6187, 0.3891, 0.4284], ["Ge", 0.8648, 0.1221, 0.422], ["Ge", 0.6303, 0.8738, 0.4349], ["Ge", 0.8772, 0.6301, 0.4306], ["Ge", 0.003, 0.2522, 0.3815], ["Ge", 0.2515, 0.0016, 0.3836], ["Ge", 0.0061, 0.7537, 0.3828], ["Ge", 0.2556, 0.5072, 0.3803], ["Ge", 0.4993, 0.2527, 0.3821], ["Ge", 0.7425, 0.9918, 0.3789], ["Ge", 0.4965, 0.7471, 0.3854], ["Ge", 0.7519, 0.5032, 0.3812], ["Ge", 0.125, 0.125, 0.3331], ["Ge", 0.375, 0.375, 0.3331], ["Ge", 0.125, 0.625, 0.3331], ["Ge", 0.375, 0.875, 0.3331], ["Ge", 0.625, 0.125, 0.3331], ["Ge", 0.875, 0.375, 0.3331], ["Ge", 0.625, 0.625, 0.3331], ["Ge", 0.875, 0.875, 0.3331], ["Ge", 0.0, 0.0, 0.2855], ["Ge", 0.25, 0.25, 0.2855], ["Ge", 0.0, 0.5, 0.2855], ["Ge", 0.25, 0.75, 0.2855], ["Ge", 0.5, 0.0, 0.2855], ["Ge", 0.75, 0.25, 0.2855], ["Ge", 0.5, 0.5, 0.2855], ["Ge", 0.75, 0.75, 0.2855], ["Ge", 0.125, 0.375, 0.2379], ["Ge", 0.375, 0.125, 0.2379], ["Ge", 0.125, 0.875, 0.2379], ["Ge", 0.375, 0.625, 0.2379], ["Ge", 0.625, 0.375, 0.2379], ["Ge", 0.875, 0.125, 0.2379], ["Ge", 0.625, 0.875, 0.2379], ["Ge", 0.875, 0.625, 0.2379], ["Ge", 0.0, 0.25, 0.1903], ["Ge", 0.25, 0.0, 0.1903], ["Ge", 0.0, 0.75, 0.1903], ["Ge", 0.25, 0.5, 0.1903], ["Ge", 0.5, 0.25, 0.1903], ["Ge", 0.75, 0.0, 0.1903], ["Ge", 0.5, 0.75, 0.1903], ["Ge", 0.75, 0.5, 0.1903], ["Ge", 0.125, 0.125, 0.1427], ["Ge", 0.375, 0.375, 0.1427], ["Ge", 0.125, 0.625, 0.1427], ["Ge", 0.375, 0.875, 0.1427], ["Ge", 0.625, 0.125, 0.1427], ["Ge", 0.875, 0.375, 0.1427], ["Ge", 0.625, 0.625, 0.1427], ["Ge", 0.875, 0.875, 0.1427], ["Ge", 0.0027, 0.9936, 0.092], ["Ge", 0.2549, 0.2504, 0.0938], ["Ge", 0.9957, 0.5044, 0.0924], ["Ge", 0.25, 0.7448, 0.0942], ["Ge", 0.5012, 0.999, 0.0956], ["Ge", 0.7481, 0.2512, 0.0925], ["Ge", 0.5007, 0.4954, 0.0944], ["Ge", 0.7545, 0.7491, 0.0932], ["Ge", 0.1316, 0.3842, 0.0476], ["Ge", 0.3882, 0.1272, 0.0454], ["Ge", 0.1284, 0.8598, 0.0423], ["Ge", 0.3684, 0.6137, 0.0477], ["Ge", 0.6334, 0.388, 0.0433], ["Ge", 0.8706, 0.1191, 0.0455], ["Ge", 0.6241, 0.8751, 0.0488], ["Ge", 0.8686, 0.6227, 0.0389], ["Ge", 0.0284, 0.2316, 0.0077], ["Ge", 0.2408, 0.0165, 0.0037], ["Ge", 0.0238, 0.7172, 0.9907], ["Ge", 0.2506, 0.4947, 0.9916], ["Ge", 0.4945, 0.2736, 0.9985], ["Ge", 0.7314, 0.0098, 0.9986], ["Ge", 0.5032, 0.7345, 0.0073], ["Ge", 0.717, 0.532, 0.9838], ["Hf", 0.2494, 0.8958, 0.5897], ["O", 0.6927, 0.6845, 0.7456], ["O", 0.9684, 0.7757, 0.9376], ["O", 0.332, 0.4004, 0.6809], ["O", 0.2478, 0.03, 0.9428], ["O", 0.1595, 0.9783, 0.7592], ["O", 0.9936, 0.4993, 0.8965], ["O", 0.5271, 0.2712, 0.938], ["Hf", 0.3987, 0.6386, 0.5797], ["O", 0.7726, 0.1636, 0.69], ["Hf", 0.1463, 0.1645, 0.907], ["O", 0.7508, 0.4096, 0.9433], ["O", 0.485, 0.6176, 0.5234], ["O", 0.5019, 0.4976, 0.8819], ["O", 0.2876, 0.7764, 0.5392], ["Hf", 0.5181, 0.6699, 0.85], ["O", 0.0507, 0.0247, 0.8908], ["O", 0.0232, 0.0749, 0.7029], ["O", 0.2491, 0.0419, 0.5568], ["O", 0.1121, 0.5939, 0.9717], ["O", 0.1129, 0.3588, 0.6057], ["O", 0.3853, 0.7135, 0.8851], ["O", 0.5609, 0.4449, 0.692], ["Hf", 0.0007, 0.9132, 0.7375], ["O", 0.3578, 0.1264, 0.7258], ["Hf", 0.0669, 0.8484, 0.8825], ["O", 0.321, 0.0218, 0.6383], ["O", 0.6651, 0.7387, 0.6431], ["O", 0.6088, 0.9468, 0.7036], ["O", 0.3897, 0.3711, 0.5027], ["Hf", 0.8236, 0.506, 0.886], ["O", 0.3303, 0.7589, 0.6324], ["Hf", 0.9885, 0.2556, 0.5477], ["O", 0.4716, 0.9636, 0.8941], ["O", 0.1517, 0.5564, 0.6439], ["O", 0.0517, 0.2163, 0.8484], ["O", 0.7696, 0.4443, 0.7171], ["O", 0.899, 0.8769, 0.5033], ["O", 0.451, 0.0324, 0.8084], ["O", 0.1817, 0.7674, 0.9222], ["Hf", 0.5865, 0.9627, 0.8462], ["O", 0.2645, 0.5808, 0.733], ["O", 0.3959, 0.8886, 0.7226], ["O", 0.5823, 0.6206, 0.9776], ["O", 0.8119, 0.25, 0.7656], ["O", 0.8637, 0.6796, 0.8589], ["O", 0.7611, 0.9078, 0.9559], ["O", 0.9884, 0.086, 0.5185], ["O", 0.9733, 0.338, 0.6842], ["O", 0.4097, 0.8262, 0.9746], ["Hf", 0.3419, 0.8638, 0.9152], ["Hf", 0.9046, 0.0832, 0.8567], ["O", 0.7044, 0.0916, 0.8617], ["O", 0.5283, 0.2174, 0.6757], ["O", 0.974, 0.6256, 0.6008], ["Hf", 0.4368, 0.2012, 0.7854], ["O", 0.234, 0.9119, 0.8549], ["O", 0.9712, 0.746, 0.7686], ["Hf", 0.7942, 0.792, 0.9091], ["O", 0.619, 0.1537, 0.4939], ["O", 0.3691, 0.3661, 0.9795], ["Hf", 0.0186, 0.6511, 0.6712], ["Hf", 0.3045, 0.9266, 0.7954], ["O", 0.69, 0.5699, 0.8341], ["O", 0.7642, 0.0332, 0.5544], ["O", 0.7289, 0.5095, 0.6168], ["Hf", 0.9338, 0.1795, 0.6549], ["Hf", 0.9174, 0.3813, 0.7473], ["O", 0.4745, 0.6674, 0.7117], ["O", 0.8205, 0.286, 0.5166], ["O", 0.2606, 0.2847, 0.881], ["O", 0.6255, 0.4347, 0.5246], ["Hf", 0.759, 0.0551, 0.7499], ["Hf", 0.3087, 0.7411, 0.7021], ["O", 0.4753, 0.8081, 0.8056], ["Hf", 0.14, 0.5885, 0.8968], ["O", 0.0984, 0.7042, 0.8442], ["O", 0.2422, 0.7664, 0.7726], ["Hf", 0.5635, 0.8142, 0.7467], ["O", 0.5882, 0.008, 0.6243], ["O", 0.3684, 0.2637, 0.5969], ["Hf", 0.728, 0.3765, 0.5713], ["Hf", 0.1773, 0.1448, 0.7322], ["O", 0.081, 0.883, 0.5924], ["Hf", 0.4638, 0.3584, 0.6366], ["O", 0.2722, 0.5375, 0.5646], ["O", 0.1809, 0.2176, 0.6687], ["O", 0.4982, 0.9929, 0.5325], ["O", 0.7763, 0.6233, 0.9347], ["O", 0.9112, 0.5093, 0.7958], ["O", 0.4837, 0.5215, 0.6138], ["Hf", 0.4169, 0.4844, 0.739], ["Hf", 0.1291, 0.6306, 0.7815], ["O", 0.2565, 0.1565, 0.7993], ["Hf", 0.826, 0.6581, 0.7951], ["O", 0.4807, 0.5567, 0.7972], ["O", 0.6027, 0.1453, 0.7564], ["O", 0.8748, 0.2878, 0.5993], ["Hf", 0.6139, 0.0945, 0.566], ["O", 0.8356, 0.9205, 0.7091], ["O", 0.3276, 0.3573, 0.7755], ["O", 0.1736, 0.2567, 0.5313], ["O", 0.1071, 0.7905, 0.6948], ["O", 0.848, 0.6462, 0.6741], ["O", 0.6714, 0.1335, 0.9712], ["Hf", 0.1827, 0.3174, 0.8176], ["Hf", 0.6598, 0.2905, 0.7172], ["Hf", 0.7086, 0.2294, 0.9146], ["O", 0.5484, 0.3523, 0.7671], ["O", 0.1129, 0.6241, 0.5058], ["O", 0.0724, 0.2591, 0.9515], ["O", 0.1742, 0.4994, 0.828], ["O", 0.9101, 0.0218, 0.7864], ["O", 0.8406, 0.8368, 0.6032], ["Hf", 0.1489, 0.397, 0.6753], ["O", 0.9972, 0.4382, 0.5282], ["Hf", 0.5871, 0.4172, 0.8287], ["O", 0.4791, 0.2825, 0.848], ["Hf", 0.4012, 0.3713, 0.9081], ["O", 0.859, 0.0317, 0.6315], ["Hf", 0.8006, 0.6695, 0.5974], ["Hf", 0.2256, 0.1734, 0.5988], ["Hf", 0.7305, 0.9149, 0.6506], ["O", 0.8864, 0.905, 0.8682], ["O", 0.7302, 0.3544, 0.8613], ["O", 0.6412, 0.797, 0.8712], ["Hf", 0.6779, 0.587, 0.6843], ["Hf", 0.9332, 0.9735, 0.5742], ["O", 0.0947, 0.2986, 0.7561], ["O", 0.2718, 0.4962, 0.9286], ["O", 0.6141, 0.2652, 0.5938], ["O", 0.7638, 0.6873, 0.533], ["Hf", 0.4614, 0.0464, 0.6787], ["O", 0.8697, 0.1786, 0.9107], ["O", 0.1178, 0.1063, 0.0177], ["O", 0.0367, 0.1322, 0.5981], ["O", 0.6775, 0.9179, 0.7857], ["Hf", 0.1075, 0.5205, 0.5762], ["O", 0.046, 0.5324, 0.7224]]}, "definitions": "The barrier for holes is the channel's valence edge less the insulator's, and that for electrons is the insulator's conduction edge less the channel's. By our own rule, the glass's valence edge passes over one filled level for every 20 anions, which in oxides usually puts it 0.2 to 0.7 eV under the highest, and with nitrogen can put it further. Its conduction edge passes over up to as many empty levels that are spread over fewer than ten atoms.", "run_times": ["r²SCAN and HSE06 on the channel's crystal in our DFT code (8 atoms): 44 s on 16 vCPUs (Intel Xeon).", "melt, quench and vibrations of the glass with PET-MAD, 6 runs (99 atoms): 858 to 1,550 s each on 4 vCPUs (AMD EPYC, Intel Xeon).", "r²SCAN relaxation of the glass in our DFT code, 6 runs (99 atoms): 121 to 575 s each on 16 vCPUs (AMD EPYC, Intel Xeon).", "levels of the glass in our DFT code, once with HSE06 and twice with dielectric-dependent PBE0, 6 runs (99 atoms): 457 to 883 s each on 16 vCPUs (AMD EPYC, Intel Xeon).", "melt and quench of the insulator on the channel with PET-MAD, 10 runs (227 atoms): 602 to 954 s each on 16 vCPUs (AMD EPYC, Intel Xeon).", "r²SCAN dynamics of the stack in our DFT code, 390 runs (227 atoms): 881 to 5,518 s each on 16 vCPUs (AMD EPYC, Intel Xeon).", "r²SCAN relaxation of the stack in our DFT code, 20 runs (227 atoms): 292 to 888 s each on 16 vCPUs (AMD EPYC, Intel Xeon)."]}